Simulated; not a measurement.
{"formula": "RbSn2Br5", "space_group": "I4/mcm", "property": "relaxed structure and ground state", "method": {"name": "r²SCAN+D3", "program": "dft", "in_general": "The crystal is relaxed with density functional theory in a plane-wave PAW code, using r²SCAN+D3, with spin. That is r²SCAN, a meta-GGA functional, with the D3(BJ) correction for dispersion forces. DFT starts from a learned potential's guess (PET-MAD or PET-OMat) where that lies near the starting structure, and from the starting structure too where the guess goes far. A few collinear magnetic orders are tried wherever a moment survives, and the relaxation keeps the starting symmetry unless such an order lowers it. All this is at 0 K, for perfectly ordered crystals, without zero-point energy, spin–orbit coupling or a Hubbard U. D3 adds an attraction between pairs of atoms, whose strength goes by their elements and their numbers of neighbours. It is used with Becke–Johnson damping and without its three-body term. D4 has one, but its pair terms differ too, since they depend on charges and have other fitted numbers. In the binding between layers, chains or molecules, that difference outweighed the triples in about half of 38 crystals that we compared. For some elements the pairs' strength can change abruptly with the number of neighbours, which put steps of up to 75 meV per atom in the energies of their measured crystals as we scaled the cells. Such steps turned up with Cr, Mn, Fe, Co, Ni, Ge, Mo, Tc, Ru, Pd, In, Sn, W, Re, Tl and Pb, though seldom with some of them."}, "notes": ["The dispersion term of r²SCAN+D3 can change abruptly with an atom's number of neighbours. As we scaled measured crystals' cells, this put steps of up to 6 meV per atom in the energies of some with Sn. We didn't check this crystal or its elements' references for such a step. One could make its cell and energy wrong."], "structure": {"cell": {"a": 8.383, "c": 14.723}, "sites": [["Rb", "4a", 0, 0, 0.25], ["Sn", "8h", 0.1789, 0.6789, 0], ["Br", "4c", 0, 0, 0], ["Br", "16l", 0.1613, 0.6613, 0.3648]], "relaxed_in": "r²SCAN+D3", "starting_structure": "a calculated one from the Materials Project", "before_relaxation": {"space_group": "I4/mcm", "cell": {"a": 8.472, "c": 15.096}, "sites": [["Rb", "4a", 0, 0, 0.25], ["Sn", "8h", 0.1815, 0.6815, 0], ["Br", "4c", 0, 0, 0], ["Br", "16l", 0.1631, 0.6631, 0.3672]]}}, "values": {"volume_Å3_per_atom": 32.33, "density_g_per_cm3": 4.64, "formation_energy_eV_per_atom": -1.164, "band_gap_eV": 2.58, "least_direct_gap_eV": 2.81, "magnetic_order": "none"}, "notes_on_the_results": {"notes": ["Relaxed RbSn₂Br₅: space group I4/mcm, 16 atoms in the primitive cell, 32.33 Å³ per atom, 4.64 g/cm³", "Neighbours: Rb has 10 Br (8 at 3.57 and 2 at 3.68 Å). Sn has 8 Br (2 at 2.75, 2 at 3.08 and 4 at 3.48 Å, the nearest two 93° apart). Br1 has 4 Sn at 3.08 Å and 2 Rb at 3.68 Å. Br2 has 3 Sn (1 at 2.75 and 2 at 3.48 Å) and 2 Rb at 3.57 Å.", "Formation energy: −1.164 eV per atom, from bcc Rb (space group Im-3m), grey Sn (space group Fd-3m) and solid Br₂ (space group Cmce).", "Magnetism: no moments survive from a start with parallel spins.", "Band gap (r²SCAN+D3): 2.58 eV, indirect, from a point near k = (0.3, 0.3, 1) to the zone-boundary point k = (0, 0, 1). The least direct gap is 2.81 eV, at a point near k = (0.05, 0.04, 1). Here k is in the reciprocal axes of the conventional cell."]}, "run_times": {"this_calculation": ["r²SCAN+D3 single point, 2 runs (16 atoms): 12 s (75 k-points) and 17 s (16 k-points, spin-polarised) on 4 vCPUs (AMD EPYC).", "r²SCAN+D3 relaxation (16 atoms, 16 k-points, 6 steps): 25 s on 4 vCPUs (Intel Xeon).", "r²SCAN+D3 single point with band energies (16 atoms, 16 k-points, bands at 38 k-points): 11 s on 16 vCPUs (Intel Xeon).", "r²SCAN+D3 single point with band energies, 4 runs (16 atoms, 16 k-points): from 13 s (bands at 15 k-points) to 18 s (bands at 26 k-points) on 4 vCPUs (AMD EPYC), summing to 60 s.", "s-dftd3, D3 dispersion energies at several volumes (16 atoms): 2 s on 4 vCPUs (AMD EPYC).", "Together these used 11 vCPU-minutes."]}}